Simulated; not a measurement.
{"property": "capture of carriers at a defect's level", "host": "monoclinic HfO₂", "formula": "HfO2", "space_group": "P2_1/c", "defect": "In on a site of Hf next to an interstitial Cu", "symbol": "In_Hf–Cu_i", "level": "(-2/-3)", "series": ["Capture at the levels of In_Hf–Cu_i in monoclinic HfO₂", "Capture at the (-2/-3) level of In_Hf in monoclinic HfO₂, alone and with a neighbouring defect", "Capture at the (-2/-3) level of Cu_i in monoclinic HfO₂, alone and with a neighbouring defect"], "method": "Every value is calculated by DFT, and not measured, in our plane-wave PAW DFT code. Each is under its method's name: the screened hybrid HSE06; DD-r²SCAN, which is r²SCAN with a share of 1/ε∞ = 0.22 of unscreened exact exchange; the middle-range hybrid HISS; or plain r²SCAN, whose gap is too narrow. The cell has 144 sites, on r²SCAN's lattice, with one mean-value k-point and smooth cutoffs centred on 510 eV (HSE06 and HISS) and 540 eV (DD-r²SCAN and r²SCAN). Each charge's start came from a search of many sites, shapes and spins in r²SCAN and HSE06, on an earlier build. HSE06 relaxed those starts. To find two states that a downhill path joins, one charge's structure is then given the other charge and relaxed. Each method relaxed both states at those spins, and followed each along the line through the minima, with closed shells kept unpolarised. Lower electronic states were searched for at both minima's structures, and not at the other points. The points take a looser SCF tolerance than the default, which moved a test's energy by under 0.2 meV. Where the carrier leaves its orbital on the defect, the difference of the two curves is extended as a straight line. Levels have Kumagai and Oba's correction (Phys. Rev. B 89, 195205), and count from that method's own band edges. The ions beyond the cell are added, as a second vibration that a point charge displaces, to the relaxation energies, Huang–Rhys factors, light, barriers and cross-sections. Cross-sections follow Alkauskas, Yan and Van de Walle (Phys. Rev. B 90, 075202), on each method's anharmonic curves. All take HSE06's electron–phonon coupling with the bands within 26 meV of the edge, uncorrected for the cell's charge, and a point charge's Sommerfeld factor at HSE06's harmonic mean mass. That analysis is by our own code. There is no spin–orbit coupling, dispersion term, vibrational entropy or narrowing of the gap by vibrations.", "lab_check": {"result": "This kind missed most of the marks that were set before it was compared with measurements. Only its levels passed. The figures are HSE06's, mostly for Si, Ge and GaN, and no gate oxide or silicon nitride was checked.", "levels": "Passed in HSE06 and DD-r²SCAN, and missed in the other two. 55 of 57 were found, and missed by 0.13 eV on average (10% of the gap), and by up to 0.67. DD-r²SCAN's missed by 0.13, HISS's by 0.18 and r²SCAN's by 0.28. Differences within a host missed by 0.14 eV, which is 90% of their mean size, though those over 0.2 eV had the right sign in 93% of pairs. The only three in oxides (Ga₂O₃ and ZnO) were all about 0.4 eV too shallow (34 to 71% of their depth). HSE06's gaps of GaN and AlN are 8% too narrow, and the other hybrids' 5 to 16% too wide. Oxides' gaps may be further off.", "relaxation_energies": "Missed. 20 were too large by 0.17 eV on average (53% of the measured mean), as an offset and not a factor, and the other hybrids' were larger still. In GaN about 0.07 eV of that comes from how the measured ones are defined. Changes within a host were good to 28%, and those over 0.1 eV had the right sign in 96% of pairs. Ten phonon energies were 37% too low, largely as they leave out the ions beyond the cell.", "light": "Missed. All 16 energies were too low, by 0.45 eV on average (17%; DD-r²SCAN's missed by 12% and HISS's by 11%) and by up to 1.3 in ZnO, though changes over 0.2 eV within a host all had the right sign. Ten widths in GaN were within 11% on average, but their order was unreliable.", "cross_sections": "Missed badly. 30 of 44 got a value. The 16 that release under three times their relaxation energy were off by a median factor of 10, and by up to 10⁵. The other 14 were off by a median factor of about 6,000, and by up to 10¹⁰ or more, nearly all too low, as were all 7 at attractive centres.", "barriers": "Missed. The cross-sections' own had a value for only 11, which missed by 0.02 eV on average, or as much as their size. Of the 16 classical barriers on the curves, 8 were under 0.1 eV, and the rest were 0.12 to 2.3 eV. So a high barrier or a small cross-section here doesn't show that the real capture is slow."}, "known_error": "A random sample, of 69 levels of 25 defects, was repeated in HSE06 in a cell about twice as large, at one k-point. In gaps over 2 eV the levels moved by 0.3% of the gap on average, the relaxation energies by 1.5% of their mean and the barriers by 5% of theirs. In narrower gaps those were 1.3%, 7% and 27%, the last mostly in a few cases. Cross-sections typically moved under twofold, but at worst by over 10⁵ (in Ge). By the later, fuller set of those repeats, about one in nine distances between the minima, and one in seven Huang–Rhys factors, moved by 10% or more. Searching 26 crossings in all coordinates changed their barriers by about 20% of their mean, and lowered 5 by over 0.1 eV. In a small cell, VASP's HSE06 repeated 172 sums of the two relaxation energies to 0.3% of their mean in the wider gaps, and to 0.5% in the narrower. In one more it ended in another electronic state, and was 55% higher. A barrier that rests on an extended curve is rough. Searching 61 defects again, with three times the random moves, found a lower state at 7 of their 183 stable charges (4%).", "definitions": "Q is the mass-weighted distance along the straight line from the higher charge's minimum (x = 0) to the lower's (x = 1). A charge's relaxation energy is its energy at the other's structure above its own minimum. Its phonon energy is from the cell's curvature along Q about that minimum, and its Huang–Rhys factor counts the phonons in its relaxation. A barrier on the curves is the least classical energy at which the two states meet, with the carrier at its band's edge. Tunnelling or a crossing off the line can make a real activation energy far lower, and a repulsive centre's field adds to it. Marcus's is (released − λ)²/4λ, for the mean relaxation energy λ, where the two are within twofold. A capture is inverted if it releases more than the final charge's relaxation energy. Light's energies are vertical ones, between the level and that band's edge. They're given where they lie in the gap and both charges keep the carrier on the defect, and don't show that it glows. A width is at half height, for a Gaussian. It takes one vibration along the line for all those in the cell, and so is narrower than they would give wherever soft and stiff ones both take part. A cross-section is for direct capture by many phonons alone, into one final structure, and is the coefficient over √(3kT/m), with the density-of-states mass. It leaves out capture through excited or hydrogen-like states, other vibrations, Auger capture and light, so a real one can be far larger. The carrier is taken to be in its band, though many oxides trap holes by themselves. A host's atom between the sites, with an empty site beside it, has sometimes just swung aside by about 1 Å, with its bonds whole. A small v is a vacancy.", "notes_with_values_in_HSE06_unless_they_name_another_method": ["In this host HSE06 traps a hole with no defect, about 0.11 eV from its band's edge. So a defect binds one only by as much as its level is deeper than that."], "band_gap_eV": {"HSE06": 5.72, "DD-r²SCAN": 6.58, "HISS": 6.58, "r²SCAN": 4.59}, "level_above_valence_band_eV": {"HSE06": 5.36, "DD-r²SCAN": 5.9, "HISS": 6.12, "r²SCAN": 4.54}, "distance_between_the_minima_u½Å": {"HSE06": 2.18, "DD-r²SCAN": 2.3, "HISS": 2.4, "r²SCAN": 2.11}, "longest_move_of_an_atom_Å": {"HSE06": 0.13, "DD-r²SCAN": 0.14, "HISS": 0.15, "r²SCAN": 0.12}, "part_of_each_relaxation_energy_from_ions_beyond_the_cell_eV": 0.28, "states": [{"charge": -2, "net_spin_μB": 0, "structure_in_HSE06": "One O lies between the sites, with 3 Hf at 2.08 to 2.18 Å and 4 O at 2.34 to 2.64 Å. One Cu lies between the sites, with 3 O at 1.99 to 2.30 Å, 1 In at 2.43 Å and 4 Hf at 2.72 to 2.83 Å. One In lies on a 7-fold site of Hf, with 6 O at 2.18 to 2.33 Å and 1 Cu at 2.43 Å. A 3-fold site of O is empty, 1.53 Å from the O, 1.57 Å from the Cu and 2.06 Å from the In.", "relaxation_energy_eV": {"HSE06": 0.8, "DD-r²SCAN": 0.85, "HISS": 0.89, "r²SCAN": 0.74}, "phonon_energy_meV": {"HSE06": 31, "DD-r²SCAN": 31, "HISS": 30, "r²SCAN": 30}, "Huang_Rhys_factor": {"HSE06": 20.0, "DD-r²SCAN": 22.0, "HISS": 23.0, "r²SCAN": 19.0}}, {"charge": -3, "net_spin_μB": 1, "structure_in_HSE06": "One O lies between the sites, with 3 Hf at 2.09 to 2.17 Å and 4 O at 2.33 to 2.63 Å. One Cu lies between the sites, with 3 O at 2.02 to 2.42 Å, 1 In at 2.39 Å and 4 Hf at 2.64 to 2.81 Å. One In lies on a 7-fold site of Hf, with 6 O at 2.22 to 2.41 Å and 1 Cu at 2.39 Å. A 3-fold site of O is empty, 1.58 Å from the O, 1.46 Å from the Cu and 2.09 Å from the In.", "relaxation_is_a_rough_one_from_an_extended_curve_in": "r²SCAN", "relaxation_energy_eV": {"HSE06": 0.71, "DD-r²SCAN": 0.76, "HISS": 0.79, "r²SCAN": 0.64}, "phonon_energy_meV": {"HSE06": 28, "DD-r²SCAN": 28, "HISS": 28, "r²SCAN": 27}, "Huang_Rhys_factor": {"HSE06": 19.0, "DD-r²SCAN": 20.0, "HISS": 22.0, "r²SCAN": 17.0}}], "electron_capture": {"reaction": "In_Hf–Cu_i(-2) + e⁻ → In_Hf–Cu_i(-3)", "centre": "repulsive", "energy_released_eV": {"HSE06": 0.36, "DD-r²SCAN": 0.68, "HISS": 0.45, "r²SCAN": 0.04}, "barrier_on_the_curves_eV": {"HSE06": 0.05, "DD-r²SCAN": 0.0, "HISS": 0.04}, "Marcus's_barrier_eV": {"HSE06": 0.05, "DD-r²SCAN": 0.0, "HISS": 0.05, "r²SCAN": 0.15}, "absorbed_light_that_frees_the_carrier_eV": {"HSE06": 1.16, "DD-r²SCAN": 1.53, "HISS": 1.35, "r²SCAN": 0.78}, "direct_multiphonon_cross_section_at_300_K_cm²": {"HSE06": 1.5e-20, "DD-r²SCAN": 9.9e-20, "HISS": 2.4e-20, "r²SCAN": 2.2e-22}, "its_range_among_the_hybrids_in_decades": 0.8, "in_HSE06": {"coupling_eV_per_u½Å": 0.0063, "coupling_taken_at": "In_Hf–Cu_i(-3)", "Sommerfeld_factor_at_300_K": 0.00016, "coefficient_at_300_K_cm³_per_s": 1.4e-13, "cross_section_cm²": {"150 K": 8.4e-22, "450 K": 6.2e-20}, "its_activation_energy_near_300_K_eV": 0.1}}, "hole_capture": {"reaction": "In_Hf–Cu_i(-3) + h⁺ → In_Hf–Cu_i(-2)", "centre": "attractive", "energy_released_eV": {"HSE06": 5.36, "DD-r²SCAN": 5.9, "HISS": 6.12, "r²SCAN": 4.54}, "barrier_on_the_curves_eV": {"HSE06": "over 2.5", "DD-r²SCAN": "over 2.5", "HISS": "over 2.5", "r²SCAN": "over 2.5"}, "Marcus's_barrier_eV": {"HSE06": "over 2.5", "DD-r²SCAN": "over 2.5", "HISS": "over 2.5", "r²SCAN": "over 2.5"}, "emitted_light_eV": {"HSE06": 4.56, "DD-r²SCAN": 5.05, "HISS": 5.23, "r²SCAN": 3.8}, "its_width_at_0_K_eV": {"HSE06": 0.47, "DD-r²SCAN": 0.48, "HISS": 0.48, "r²SCAN": 0.46}, "doubts_on_the_cross_section": "In HSE06 the capture releases over three times its relaxation energy, where one vibration gives far too little, and other routes usually take over. An attractive centre often captures much faster through its hydrogen-like states.", "direct_multiphonon_cross_section_at_300_K_cm²": {"HSE06": "under 1e-24", "DD-r²SCAN": "under 1e-24", "HISS": "under 1e-24", "r²SCAN": "under 1e-24"}, "in_HSE06": {"coupling_eV_per_u½Å": 0.0088, "coupling_taken_at": "In_Hf–Cu_i(-2)", "Sommerfeld_factor_at_300_K": 45.0}}, "agreement_between_methods": {"the_level_lies": {"in the gap's upper half": "HSE06, DD-r²SCAN, HISS and r²SCAN"}, "the_lower_barrier_on_the_curves_is": {"the electron's": "HSE06, DD-r²SCAN, HISS and r²SCAN"}, "the_electron's_capture_is": {"not inverted": "HSE06, DD-r²SCAN, HISS and r²SCAN"}, "the_hole's_capture_is": {"inverted": "HSE06, DD-r²SCAN, HISS and r²SCAN"}, "range_of_λ_among_the_hybrids_as_percent_of_its_mean": 11}, "atoms_in_HSE06": {"orbital_that_takes_the_carrier": "By Löwdin's projections at x = 0.5 and one k-point, which can make like atoms differ, it has 29% on In1 (mostly s), 11% on Hf1 (mostly d), 9% on Hf6 (mostly d), 7% on Cu1 (mostly d) and 6% on Hf5 (mostly d), and 5% on the half of the atoms that is furthest from the defect.", "bonds_and_near_distances_that_change_most_Å_from_-2_to_-3": ["O3–Cu1 2.181 → 2.389", "O8–Cu1 2.300 → 2.416", "Hf4–Cu1 2.715 → 2.812", "O2–In1 2.316 → 2.408", "Hf1–Cu1 2.724 → 2.636", "O5–In1 2.204 → 2.290"], "columns": "atom | place at x = 0, in Å from the defect's middle | move to x = 1, in Å | moments at x = 0 and 1, in μB | Bader charges likewise", "nearest_atoms": ["O1 | 0.16 -1.41 1.02 | 0.05 -0.03 0.05 | 0.00 0.01 | -1.37 -1.37", "Cu1 | 0.91 0.93 -0.84 | -0.08 -0.10 0.01 | 0.00 0.14 | -0.14 -0.26", "In1 | -1.43 0.73 -0.22 | -0.04 -0.03 0.02 | 0.00 0.21 | 1.77 1.49", "Hf1 | 1.41 -1.74 -0.60 | 0.01 0.01 0.00 | 0.00 0.07 | 2.62 2.57", "O2 | -0.21 2.57 -0.93 | 0.04 0.02 -0.02 | 0.00 0.03 | -1.32 -1.32", "Hf2 | 1.00 0.30 1.92 | 0.00 0.01 -0.01 | 0.00 0.00 | 2.67 2.67", "Hf3 | -1.50 -2.05 2.28 | 0.02 0.00 0.00 | 0.00 0.01 | 2.77 2.76", "O3 | 2.58 1.86 -1.88 | 0.07 0.07 -0.04 | 0.00 0.04 | -1.40 -1.41", "O4 | -2.08 -0.73 -1.71 | -0.07 -0.05 -0.06 | 0.00 0.04 | -1.39 -1.39", "O5 | -0.59 1.52 1.66 | 0.03 0.05 0.06 | 0.00 0.03 | -1.34 -1.34", "O6 | -2.54 -0.75 0.98 | -0.04 -0.05 0.02 | 0.00 0.02 | -1.39 -1.39", "O7 | -3.00 1.96 0.77 | -0.01 0.00 0.02 | 0.00 0.01 | -1.40 -1.40", "O8 | 2.20 2.02 0.72 | 0.00 0.02 0.03 | 0.00 0.02 | -1.41 -1.41", "O9 | -2.52 1.90 -1.93 | -0.02 0.02 -0.02 | 0.00 0.01 | -1.40 -1.40", "Hf4 | 1.55 3.56 -0.67 | 0.02 -0.02 -0.02 | 0.00 0.01 | 2.71 2.71", "Hf5 | 1.98 0.34 -3.31 | 0.02 0.02 0.04 | 0.00 0.06 | 2.72 2.69", "Hf6 | 3.73 0.78 -0.23 | -0.06 0.01 -0.02 | 0.00 0.09 | 2.75 2.69"]}, "curves_in_HSE06": {"columns": "x | Q in u½Å | the cell's energy in eV above its own minimum, of In_Hf–Cu_i(-2) | of In_Hf–Cu_i(-3). Brackets mark a point that the curve leaves out, as one charge's electrons are changing their state there or before it, and a dash one that wasn't obtained.", "points": ["-2.06 | -4.49 | 2.628 | –", "-1.55 | -3.37 | 1.419 | –", "-1.04 | -2.26 | 0.612 | –", "-0.51 | -1.12 | 0.145 | (0.902)", "0.00 | 0.00 | 0.000 | 0.430", "0.25 | 0.54 | 0.033 | 0.247", "0.50 | 1.09 | 0.132 | 0.112", "0.75 | 1.63 | 0.295 | 0.028", "1.00 | 2.18 | 0.521 | 0.000", "1.56 | 3.39 | 1.244 | 0.146", "2.13 | 4.62 | 2.291 | 0.606", "2.70 | 5.88 | 3.661 | 1.403", "3.31 | 7.19 | 5.423 | 2.602"]}, "host_crystal": {"primitive_cell_Å": ["5.1136 0.0000 -0.0068", "0.0000 5.1816 0.0000", "-0.8647 0.0000 5.2237"], "supercell_matrix": [[-1, 2, -1], [1, 2, 1], [2, -1, -1]], "nearest_image_Å": 12.4, "means_over_directions_in_r²SCAN": {"optical_permittivity": 4.55, "static_permittivity": 17.6, "mean_longitudinal_optical_phonon_meV": 83}, "masses_of_one_band_and_valley_in_HSE06": {"electron": {"density_of_states": 1.6, "harmonic_mean": 1.3}, "hole": {"density_of_states": 3.1, "harmonic_mean": 2.7}}}, "run_times": ["HSE06 relaxation and search for lower electronic states in our DFT code, 3 runs (145 atoms): 35 to 36 s each on one H100.", "HSE06 in our DFT code: both charges' relaxations, the points of both curves, and the searches for lower electronic states (145 atoms): 235 s on one H100.", "HSE06 relaxation of the perfect supercell, and band edges in the primitive cell, in our DFT code (144 atoms): 19 s on one H200.", "HSE06 electron–phonon couplings with the band edges in our DFT code (145 atoms): 174 s on one H100.", "DD-r²SCAN in our DFT code: both charges' relaxations, the points of both curves, and the searches for lower electronic states (145 atoms): 276 s on one H100.", "DD-r²SCAN relaxation of the perfect supercell, and band edges in the primitive cell, in our DFT code (144 atoms): 17 s on one H200.", "HISS in our DFT code: both charges' relaxations, the points of both curves, and the searches for lower electronic states (145 atoms): 288 s on one H100.", "HISS relaxation of the perfect supercell, and band edges in the primitive cell, in our DFT code (144 atoms): 49 s on one H200.", "r²SCAN in our DFT code: both charges' relaxations, the points of both curves, and the searches for lower electronic states (145 atoms): 1,077 s on 32 vCPUs (Intel Xeon 6975P-C).", "r²SCAN relaxation of the perfect supercell, and band edges in the primitive cell, in our DFT code (144 atoms): 20 s on 32 vCPUs (AMD EPYC)."]}